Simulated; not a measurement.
{"formula": "C6H6BrCdNO3", "space_group": "P-1", "property": "Bader charges", "method": {"name": "r²SCAN+rVV10, with Bader's analysis of the density", "program": "our DFT code", "known_error": "In our tests on over 100 crystals, our DFT code's and VASP's mean charges of an element differed by 0.01 e in the median, and by about 0.3 e at most, in perchlorates, where our DFT code's match a calculation with all the electrons."}, "notes": ["Sites are numbered by element in the order of the structure's list, and are given only where an element's atoms differ by 0.05 e or more.", "A Bader charge is not an oxidation state: in a salt it's usually smaller, and in an alloy it also counts how the atoms share the space.", "Our own script averages the atoms' charges, and gives any maximum of the density on a bond between two like atoms of a non-metal or metalloid to those atoms.", "The remaining notes are on the crystal's structure and ground state.", "The gap in r²SCAN+rVV10 is typically 20 to 30% too narrow, by our tests."], "structure": {"cell": {"a": 6.941, "b": 7.99, "c": 8.8, "alpha": 74.05, "beta": 92.03, "gamma": 66.51}, "sites": [["N", "2i", 0.2125, 0.1603, 0.2018], ["H", "2i", 0.1431, 0.2978, 0.3734], ["H", "2i", 0.2928, 0.5952, 0.9436], ["H", "2i", 0.2815, 0.0433, 0.0181], ["H", "2i", 0.3422, 0.3168, 0.8429], ["H", "2i", 0.3486, 0.3775, 0.5287], ["H", "2i", 0.3696, 0.1705, 0.621], ["Cd", "2i", 0.1941, 0.8911, 0.3633], ["C", "2i", 0.1905, 0.306, 0.2564], ["C", "2i", 0.2028, 0.6204, 0.235], ["C", "2i", 0.2215, 0.4637, 0.168], ["C", "2i", 0.267, 0.1652, 0.0565], ["C", "2i", 0.2734, 0.4707, 0.0158], ["C", "2i", 0.2989, 0.3181, 0.9599], ["O", "2i", 0.1876, 0.7769, 0.1428], ["O", "2i", 0.2055, 0.589, 0.3859], ["O", "2i", 0.4346, 0.2587, 0.618], ["Br", "2i", 0.2427, 0.9253, 0.6582]], "relaxed_in": "r²SCAN+rVV10", "starting_structure": "a measured one from the Crystallography Open Database"}, "values": {"mean_charges_e": {"N": -1.34, "H": 0.28, "Cd": 1.25, "C": 0.46, "O": -1.24, "Br": -0.6}, "charges_of_unlike_sites_e": {"H1": 0.09, "H2": 0.11, "H3": 0.12, "H4": 0.13, "H5": 0.65, "H6": 0.59, "C1": 0.56, "C2": 1.7, "C3": 0.0, "C4": 0.52, "C5": -0.03, "C6": -0.02}, "mean_basin_volumes_Å3": {"N": 13.6, "H": 4.8, "Cd": 16.3, "C": 9.4, "O": 18.1, "Br": 38.6}}, "ground_state": {"method": "r²SCAN+rVV10", "program": "our DFT code", "energy_above_hull_meV_per_atom": 164, "magnetic_order": "none"}, "notes_on_the_results": {"notes": ["The basins leave out 2% of the cell, where the density is under 0.001 electrons per bohr³."]}, "run_times": {"this_property": ["Our DFT code, r²SCAN+rVV10 single point with Bader charges (36 atoms, 120 k-points): 26 s on 16 vCPUs (AMD EPYC)."]}}